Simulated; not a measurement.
{"formula": "CuIrTeO6", "space_group": "C2/c", "property": "plasma frequency and Fermi velocity", "method": {"name": "r²SCAN+U (U = 3 eV on Cu)", "program": "The DFT code and BoltzTraP2 26.3.1", "known_error": "In our tests on 28 metals, its plasma frequencies missed the measured ones by 13% in the median and were mostly too high, most of all in the magnets Fe and FeSn, at 1.7 and 2.6 times the measured."}, "notes": ["BoltzTraP2 interpolated the bands from 1460 irreducible k-points. The sums over the Fermi surface are at 300 K, without spin–orbit coupling. The plasma frequency is Drude's, unscreened. All electrons are taken to have one mean free path λ, which isn't calculated. Correlations that make electrons heavier are left out.", "These figures depend on the U, and this method can leave a real Mott insulator metallic.", "These are the figures of the magnetic order that is given, and can change much with that order.", "The remaining notes are on the crystal's structure and ground state.", "The magnetic orders were compared without spin–orbit coupling, which is strong on Ir, and can change which is lowest.", "r²SCAN+U can choose the wrong magnetic order, or give one to a crystal that really has none.", "With a U, an order of the d orbitals can distort a crystal far more than it really does."], "caution": "The crystal's structure or ground state is in some doubt; see the notes after the results.", "structure": {"cell": {"a": 5.285, "b": 8.73, "c": 8.865, "beta": 95.22}, "sites": [["Cu", "4a", 0, 0, 0], ["Ir", "4e", 0, 0.3273, 0.25], ["Te", "4e", 0, 0.6638, 0.25], ["O", "8f", 0.133, 0.4972, 0.1352], ["O", "8f", 0.1599, 0.1794, 0.6319], ["O", "8f", 0.1659, 0.1685, 0.1295]], "relaxed_in": "r²SCAN+U (U = 3 eV on Cu)", "starting_structure": "a calculated one from the Alexandria database"}, "values": {"plasma_frequency_eV": 1.33, "rms_fermi_velocity_1e5_m_per_s": 1.53, "resistivity_times_mean_free_path_1e-16_ohm_m2": 47.0, "lowest_plasma_frequency_eV": 0.78, "highest_plasma_frequency_eV": 1.56, "resistivity_times_mean_free_path_along_best_axis_1e-16_ohm_m2": 33.4, "resistivity_times_mean_free_path_along_worst_axis_1e-16_ohm_m2": 103, "spin_polarisation_of_current_percent": -100}, "ground_state": {"method": "r²SCAN+U", "program": "dft", "energy_above_hull_meV_per_atom": 96, "magnetic_order": "ferromagnetic", "kind_of_order_is_decided_in_this_method": false}, "notes_on_the_results": {"notes": ["The plasma frequency is 1.56 eV at 2° from the normal to the bc plane, 1.49 along b and 0.78 at 2° from c, with a root mean square of 1.33.", "The resistivity times λ is 33.4 × 10⁻¹⁶ Ω m² at 2° from the normal to the bc plane, 41.4 along b and 103 at 2° from c, with a harmonic mean of 47.0.", "The mean plasma frequency is 0.01 eV for the majority spin and 1.33 eV for the minority spin, which add in squares. In these sums the two spins have 0.00 and 0.32 states per eV and atom. With one relaxation time, the current's spin polarisation is 100%, in favour of the minority spin.", "The remaining notes are on the crystal's structure and ground state.", "The crystal's relaxation began in space group P-31c with 18 atoms in the primitive cell, and didn't keep that symmetry.", "The magnetic order is undecided, since the lowest states are too close to rank with confidence.", "The crystal comes out as a metal with its U, which suits insulators: a U favours moments, and an order of charges or orbitals that would open a gap can be missed.", "Spin–orbit coupling takes the ground state's density of states at the Fermi level from 0.30 to 0.37 per eV per atom."]}, "run_times": {"this_property": ["r²SCAN+U single point with band energies, 8 runs (18 atoms, 576 k-points, spin-polarised): from 88 s (bands at 203 k-points) to 2.6 min (bands at 487 k-points) on 16 vCPUs (AMD EPYC), summing to 16 min.", "BoltzTraP2, band interpolation and Boltzmann transport, 3 runs (18 atoms, 10 bands): from 4 s (203 irreducible k-points) to 11 s (1,460 irreducible k-points) on 4 vCPUs (AMD EPYC), summing to 21 s.", "Together these used 4.2 vCPU-hours."]}}